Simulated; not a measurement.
{"formula": "CaGe2O5", "space_group": "P-1", "property": "dielectric response", "method": {"name": "r²SCAN perturbation theory, at 0 K", "program": "dft", "known_error": "In our tests against measurements, in r²SCAN, electronic permittivities of main-group and closed-shell compounds were typically 4% too high (65 crystals), and static ones under 20 were 4% off (85, mostly measured at room temperature)."}, "notes": ["The indices and the reflectance, at normal incidence, hold well below the gap and above the vibrations, and the polarisability is by Clausius and Mossotti's relation. A single permittivity is a mean over directions, and the single index and the reflectance follow from the mean electronic permittivity. The principal indices are listed lowest first, and the birefringence is their spread.", "Tensors have x along a and y in the plane of a and b, and a Born tensor is that of the atom at its site's listed position, with a row for each direction of the field. An element's sites are numbered in the structure's order.", "The listed frequencies are harmonic, at Γ and transverse, with each degenerate set given once. Stability away from Γ wasn't calculated.", "The remaining notes are on the crystal's structure and ground state.", "The gap in r²SCAN is typically 20 to 30% too narrow, by our tests."], "values": {"static_permittivity": 11.3, "electronic_permittivity": 3.54, "ionic_permittivity": 7.72, "refractive_index": 1.88, "principal_refractive_indices": [1.849, 1.891, 1.908], "birefringence": 0.06, "reflectance_below_the_gap": 0.094, "electronic_polarisability_Å3_per_formula_unit": 9.96, "static_permittivity_tensor": [[11.6, 0.6, 0], [0.6, 11.5, 0.1], [0, 0.1, 10.8]], "electronic_permittivity_tensor": [[3.55, -0.1, 0.04], [-0.1, 3.51, 0.02], [0.04, 0.02, 3.57]], "born_charges_e": [{"site": "Ca", "mean": 2.46, "tensor": [[2.62, -0.09, 0.09], [-0.09, 2.5, 0.05], [0.03, 0.03, 2.27]]}, {"site": "Ge1", "mean": 4.26, "tensor": [[4.63, 0.06, -0.24], [0.08, 3.87, -0.14], [0.35, 0.25, 4.28]]}, {"site": "Ge2", "mean": 4.32, "tensor": [[3.93, -0.18, -0.04], [-0.09, 4.62, -0.2], [0.34, 0.33, 4.41]]}, {"site": "Ge3", "mean": 3.29, "tensor": [[3.34, -0.2, 0.26], [-0.25, 3.34, 0.31], [-0.13, -0.1, 3.2]]}, {"site": "O1", "mean": -2.06, "tensor": [[-1.84, 0.16, 0.31], [0.15, -1.72, 0.45], [0.22, 0.4, -2.63]]}, {"site": "O2", "mean": -2.0, "tensor": [[-2.34, 0.17, 0.44], [0.16, -1.83, -0.18], [0.42, -0.19, -1.83]]}, {"site": "O3", "mean": -1.99, "tensor": [[-1.64, -0.05, -0.18], [0, -2.63, -0.56], [-0.11, -0.63, -1.69]]}, {"site": "O4", "mean": -2.0, "tensor": [[-1.94, 0.37, -0.29], [0.38, -2.17, 0.38], [-0.29, 0.41, -1.89]]}, {"site": "O5", "mean": -2.0, "tensor": [[-2.48, -0.3, -0.49], [-0.35, -1.73, -0.28], [-0.49, -0.21, -1.78]]}], "infrared_active_frequencies_cm-1": [139, 178, 183, 211, 245, 258, 261, 270, 298, 308, 313, 330, 337, 385, 426, 439, 470, 482, 548, 709, 736, 753, 813, 821], "permittivity_that_each_adds": [0.95, 0.19, 0.06, 0.15, 0.26, 0.3, 0.5, 0.79, 0.56, 0.42, 1.0, 0.03, 0.6, 0.32, 0.33, 0.13, 0.06, 0.24, 0.11, 0.25, 0.27, 0.19, 0.0, 0.01], "other_optical_frequencies_cm-1": [102, 121, 151, 187, 231, 258, 272, 289, 316, 344, 353, 413, 452, 464, 491, 532, 659, 706, 743, 825, 876], "highest_polar_longitudinal_frequency_cm-1": 854}, "measured": ["Measured on CaGe2O5 (phase not stated): static permittivity 10.9 (ceramic, at 10 GHz)."], "structure": {"cell": {"a": 5.423, "b": 5.535, "c": 6.882, "alpha": 105.18, "beta": 101.94, "gamma": 106.74}, "sites": [["Ca", "2i", 0.3388, 0.6808, 0.2307], ["Ge", "1a", 0, 0, 0], ["Ge", "1b", 0, 0, 0.5], ["Ge", "2i", 0.3113, 0.6807, 0.742], ["O", "2i", 0.068, 0.9298, 0.2459], ["O", "2i", 0.0786, 0.685, 0.8848], ["O", "2i", 0.2597, 0.3571, 0.5811], ["O", "2i", 0.3, 0.8868, 0.5889], ["O", "2i", 0.3778, 0.2345, 0.0655]], "relaxed_in": "r²SCAN", "starting_structure": "a measured one from the Crystallography Open Database"}, "ground_state": {"method": "r²SCAN", "program": "dft", "energy_above_hull_meV_per_atom": 0, "magnetic_order": "none"}, "notes_on_the_results": {"notes": ["Of the 7.72 that the ions add to the mean permittivity, 1.00 comes from the vibration at 313 cm⁻¹ (kinetic energy 60% O and 35% Ge), 0.95 from that at 139 cm⁻¹ (66% Ca, 22% Ge and 11% O) and 0.79 from that at 270 cm⁻¹ (45% Ge, 31% Ca and 25% O). The polar vibrations' mean frequency, weighted by what each adds and taken over inverse squares, is 252 cm⁻¹.", "The lowest optical vibration's kinetic energy is 59% Ca and 32% O, and the highest one's 93% O.", "The structure's symmetry forbids piezoelectricity."]}, "run_times": {"this_property": ["r²SCAN DFPT Γ-point phonons, permittivity and Born charges with their ground state (16 atoms, 60 k-points, 6×6×6 k-mesh for the field's response in a reduced basis): 5.7 min on 16 vCPUs (AMD EPYC)."]}}